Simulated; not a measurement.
{"material": "amorphous Si₀.₉Sn₀.₁O₂ on GaN", "family": "amorphous insulators on GaN and silicon carbide", "design": {"channel": "GaN", "host": "Si", "guest": "Sn", "share": 0.1, "nitrogen": 0}, "what": "one periodic stack of amorphous Si₀.₉Sn₀.₁O₂ and GaN(0001), with two interfaces", "formula": "Ga120Sn4H18N120O89Si36", "method": "Quenched from the melt with the learned potential PET-MAD, and partly relaxed in r²SCAN with the channel's inner planes held. The barriers use this stack's line-up, HSE06 edges for the channel, and dielectric-dependent PBE0 edges for the vibrating glass. The channel is two mirrored halves, whose backs are capped with hydrogen and face each other across a gap.", "check_against_measurements": {"summary": "Barriers for holes were compared with 18 photoemission values from three groups, mostly of simple oxides on GaN. A change of insulator within one group's values was 0.63 eV off, against 1.03 eV for predicting no change, but among the metal oxides alone it was hardly better than predicting no change. Barriers for electrons failed the same check (1.6 eV off, no better than no change), and oxynitrides, the interface's own dipole and the other properties are unchecked.", "properties": {"barrier for holes": {"bar": "missed, with an error in a change of 0.63 eV, where 0.5 was allowed and predicting no change gives 1.03", "least_change_taken_as_resolved": "0.65 eV"}}, "failed": {"barrier for electrons": "an error in a change of 1.63 eV, against a bar of 0.50 and 1.60 for predicting no change"}}, "known_limit": "Against 12 measured cases on GaN and SiC, ten of this method's conduction edges were within about 0.8 eV, as often high as low. MgO's was about 3 eV too low, and that of an oxide of Al and Ti 1.5 eV too high. So a change in the barrier for electrons between insulators was no better than predicting none.", "caveats": ["By our own rule, a cell is partly crystallised if its cations' strongest Bragg peak is over half a perfect crystal's. Glassy ones have 0.15 to 0.4 of it, and some lie between.", "The hybrid's gaps of these glasses can miss those of real films by about 2 eV either way. Silica's is 9.9 eV against a measured 8.9 (Afanas'ev and Stesmans, 2000), and MgO's barriers on GaN are 2.3 eV for holes and 0.1 for electrons, against a measured 1.2 and 2.8 (Supardan and colleagues, 2019)."], "against_photoemission": "This very pair wasn't compared. In the check's SiO₂ on GaN, the barrier for holes is within 0.1 eV of the median of 2 series of measurements (whose values span 1.2 eV). This design may miss by another amount.", "quench_ps": 13.8, "partly_crystallised": false, "strongest_bragg_peak_of_the_cations": 0.204, "barriers_ev": {"electrons": null, "holes": null}, "r2scan_gap_at_one_k_point_ev": 0.022, "largest_force_left_ev_angstrom": 0.139, "structure_from_learned_potential": {"lattice_angstrom": [[9.567, 5.524, 0.0], [-9.567, 5.524, 0.0], [0.0, 0.0, 48.494]], "sites_fractional": [["Ga", 0.0001, 0.4929, 0.5822], ["Ga", 0.1691, 0.8347, 0.5778], ["Ga", 0.0012, 0.0045, 0.5759], ["Ga", 0.1665, 0.3312, 0.5802], ["Ga", 0.332, 0.6641, 0.5795], ["Ga", 0.3303, 0.1626, 0.5763], ["Ga", 0.4986, 0.4997, 0.5788], ["Ga", 0.6676, 0.8379, 0.5728], ["Ga", 0.4975, 0.9978, 0.5804], ["Ga", 0.6679, 0.3359, 0.5804], ["Ga", 0.84, 0.6777, 0.5816], ["Ga", 0.8232, 0.1567, 0.577], ["N", 0.1633, 0.6628, 0.5665], ["N", 0.3348, 0.9998, 0.5642], ["N", 0.1691, 0.17, 0.5638], ["N", 0.3323, 0.4996, 0.5653], ["N", 0.4991, 0.8332, 0.5649], ["N", 0.5004, 0.3318, 0.5656], ["N", 0.6687, 0.6684, 0.5665], ["N", 0.833, 0.9975, 0.5619], ["N", 0.661, 0.1661, 0.5656], ["N", 0.8376, 0.5068, 0.5681], ["N", 0.0021, 0.8368, 0.5648], ["N", 0.9958, 0.3254, 0.5663], ["Ga", 0.1656, 0.6654, 0.526], ["Ga", 0.3337, 0.9999, 0.5248], ["Ga", 0.1674, 0.1681, 0.5245], ["Ga", 0.333, 0.4998, 0.5255], ["Ga", 0.4985, 0.8335, 0.5247], ["Ga", 0.5006, 0.3328, 0.5254], ["Ga", 0.6674, 0.6656, 0.5252], ["Ga", 0.8341, 0.0006, 0.523], ["Ga", 0.665, 0.1665, 0.5256], ["Ga", 0.8348, 0.5013, 0.5268], ["Ga", 0.0, 0.8333, 0.5251], ["Ga", 0.0001, 0.3327, 0.5259], ["N", 0.0, 0.5, 0.5118], ["N", 0.1667, 0.8333, 0.5118], ["N", 0.0, 0.0, 0.5118], ["N", 0.1667, 0.3333, 0.5118], ["N", 0.3333, 0.6667, 0.5118], ["N", 0.3333, 0.1667, 0.5118], ["N", 0.5, 0.5, 0.5118], ["N", 0.6667, 0.8333, 0.5118], ["N", 0.5, 0.0, 0.5118], ["N", 0.6667, 0.3333, 0.5118], ["N", 0.8333, 0.6667, 0.5118], ["N", 0.8333, 0.1667, 0.5118], ["Ga", 0.0, 0.5, 0.4715], ["Ga", 0.1667, 0.8333, 0.4715], ["Ga", 0.0, 0.0, 0.4715], ["Ga", 0.1667, 0.3333, 0.4715], ["Ga", 0.3333, 0.6667, 0.4715], ["Ga", 0.3333, 0.1667, 0.4715], ["Ga", 0.5, 0.5, 0.4715], ["Ga", 0.6667, 0.8333, 0.4715], ["Ga", 0.5, 0.0, 0.4715], ["Ga", 0.6667, 0.3333, 0.4715], ["Ga", 0.8333, 0.6667, 0.4715], ["Ga", 0.8333, 0.1667, 0.4715], ["N", 0.1667, 0.6667, 0.4583], ["N", 0.3333, 1.0, 0.4583], ["N", 0.1667, 0.1667, 0.4583], ["N", 0.3333, 0.5, 0.4583], ["N", 0.5, 0.8333, 0.4583], ["N", 0.5, 0.3333, 0.4583], ["N", 0.6667, 0.6667, 0.4583], ["N", 0.8333, 1.0, 0.4583], ["N", 0.6667, 0.1667, 0.4583], ["N", 0.8333, 0.5, 0.4583], ["N", 0.0, 0.8333, 0.4583], ["N", 1.0, 0.3333, 0.4583], ["Ga", 0.1667, 0.6667, 0.4179], ["Ga", 0.3333, 1.0, 0.4179], ["Ga", 0.1667, 0.1667, 0.4179], ["Ga", 0.3333, 0.5, 0.4179], ["Ga", 0.5, 0.8333, 0.4179], ["Ga", 0.5, 0.3333, 0.4179], ["Ga", 0.6667, 0.6667, 0.4179], ["Ga", 0.8333, 1.0, 0.4179], ["Ga", 0.6667, 0.1667, 0.4179], ["Ga", 0.8333, 0.5, 0.4179], ["Ga", 0.0, 0.8333, 0.4179], ["Ga", 1.0, 0.3333, 0.4179], ["N", 0.0, 0.5, 0.4047], ["N", 0.1667, 0.8333, 0.4047], ["N", 0.0, 0.0, 0.4047], ["N", 0.1667, 0.3333, 0.4047], ["N", 0.3333, 0.6667, 0.4047], ["N", 0.3333, 0.1667, 0.4047], ["N", 0.5, 0.5, 0.4047], ["N", 0.6667, 0.8333, 0.4047], ["N", 0.5, 0.0, 0.4047], ["N", 0.6667, 0.3333, 0.4047], ["N", 0.8333, 0.6667, 0.4047], ["N", 0.8333, 0.1667, 0.4047], ["Ga", 0.0, 0.5, 0.3644], ["Ga", 0.1667, 0.8333, 0.3644], ["Ga", 0.0, 0.0, 0.3644], ["Ga", 0.1667, 0.3333, 0.3644], ["Ga", 0.3333, 0.6667, 0.3644], ["Ga", 0.3333, 0.1667, 0.3644], ["Ga", 0.5, 0.5, 0.3644], ["Ga", 0.6667, 0.8333, 0.3644], ["Ga", 0.5, 0.0, 0.3644], ["Ga", 0.6667, 0.3333, 0.3644], ["Ga", 0.8333, 0.6667, 0.3644], ["Ga", 0.8333, 0.1667, 0.3644], ["N", 0.1667, 0.6667, 0.3512], ["N", 0.3333, 1.0, 0.3512], ["N", 0.1667, 0.1667, 0.3512], ["N", 0.3333, 0.5, 0.3512], ["N", 0.5, 0.8333, 0.3512], ["N", 0.5, 0.3333, 0.3512], ["N", 0.6667, 0.6667, 0.3512], ["N", 0.8333, 1.0, 0.3512], ["N", 0.6667, 0.1667, 0.3512], ["N", 0.8333, 0.5, 0.3512], ["N", 0.0, 0.8333, 0.3512], ["N", 1.0, 0.3333, 0.3512], ["H", 0.3333, 1.0, 0.3301], ["H", 0.1667, 0.1667, 0.3301], ["H", 0.3333, 0.5, 0.3301], ["H", 0.5, 0.8333, 0.3301], ["H", 0.6667, 0.6667, 0.3301], ["H", 0.6667, 0.1667, 0.3301], ["H", 0.8333, 0.5, 0.3301], ["H", 0.0, 0.8333, 0.3301], ["H", 1.0, 0.3333, 0.3301], ["Ga", 0.9972, 0.4974, 0.9991], ["Ga", 0.1644, 0.8272, 0.9993], ["Ga", 0.0016, 0.0002, 0.9986], ["Ga", 0.167, 0.3344, 0.0015], ["Ga", 0.3366, 0.6679, 0.0006], ["Ga", 0.3319, 0.1676, 0.0023], ["Ga", 0.5002, 0.5009, 0.0006], ["Ga", 0.6762, 0.8383, 0.9961], ["Ga", 0.5017, 0.0065, 0.0012], ["Ga", 0.6677, 0.3354, 0.0002], ["Ga", 0.8346, 0.6663, 0.9991], ["Ga", 0.8306, 0.1681, 0.9986], ["N", 0.1663, 0.6643, 0.0134], ["N", 0.3255, 0.9952, 0.0137], ["N", 0.1648, 0.1646, 0.0141], ["N", 0.334, 0.5028, 0.0145], ["N", 0.5077, 0.839, 0.0118], ["N", 0.4993, 0.3336, 0.0147], ["N", 0.6689, 0.6691, 0.012], ["N", 0.8367, 0.0045, 0.0125], ["N", 0.6682, 0.1701, 0.0145], ["N", 0.8324, 0.4999, 0.0136], ["N", 0.0021, 0.8328, 0.0129], ["N", 0.9988, 0.3332, 0.0127], ["Ga", 0.1664, 0.6662, 0.0532], ["Ga", 0.3316, 0.9986, 0.0536], ["Ga", 0.1657, 0.1656, 0.0536], ["Ga", 0.3336, 0.5004, 0.0538], ["Ga", 0.5024, 0.8344, 0.0525], ["Ga", 0.5005, 0.3338, 0.0539], ["Ga", 0.6674, 0.6677, 0.0525], ["Ga", 0.8336, 0.0007, 0.0524], ["Ga", 0.6676, 0.1677, 0.0536], ["Ga", 0.8331, 0.5, 0.0532], ["Ga", 0.0007, 0.8335, 0.0529], ["Ga", 0.9992, 0.3332, 0.0529], ["N", 0.0, 0.5, 0.0668], ["N", 0.1667, 0.8333, 0.0668], ["N", 0.0, 0.0, 0.0668], ["N", 0.1667, 0.3333, 0.0668], ["N", 0.3333, 0.6667, 0.0668], ["N", 0.3333, 0.1667, 0.0668], ["N", 0.5, 0.5, 0.0668], ["N", 0.6667, 0.8333, 0.0668], ["N", 0.5, 0.0, 0.0668], ["N", 0.6667, 0.3333, 0.0668], ["N", 0.8333, 0.6667, 0.0668], ["N", 0.8333, 0.1667, 0.0668], ["Ga", 0.0, 0.5, 0.1071], ["Ga", 0.1667, 0.8333, 0.1071], ["Ga", 0.0, 0.0, 0.1071], ["Ga", 0.1667, 0.3333, 0.1071], ["Ga", 0.3333, 0.6667, 0.1071], ["Ga", 0.3333, 0.1667, 0.1071], ["Ga", 0.5, 0.5, 0.1071], ["Ga", 0.6667, 0.8333, 0.1071], ["Ga", 0.5, 0.0, 0.1071], ["Ga", 0.6667, 0.3333, 0.1071], ["Ga", 0.8333, 0.6667, 0.1071], ["Ga", 0.8333, 0.1667, 0.1071], ["N", 0.1667, 0.6667, 0.1203], ["N", 0.3333, 1.0, 0.1203], ["N", 0.1667, 0.1667, 0.1203], ["N", 0.3333, 0.5, 0.1203], ["N", 0.5, 0.8333, 0.1203], ["N", 0.5, 0.3333, 0.1203], ["N", 0.6667, 0.6667, 0.1203], ["N", 0.8333, 1.0, 0.1203], ["N", 0.6667, 0.1667, 0.1203], ["N", 0.8333, 0.5, 0.1203], ["N", 0.0, 0.8333, 0.1203], ["N", 1.0, 0.3333, 0.1203], ["Ga", 0.1667, 0.6667, 0.1607], ["Ga", 0.3333, 1.0, 0.1607], ["Ga", 0.1667, 0.1667, 0.1607], ["Ga", 0.3333, 0.5, 0.1607], ["Ga", 0.5, 0.8333, 0.1607], ["Ga", 0.5, 0.3333, 0.1607], ["Ga", 0.6667, 0.6667, 0.1607], ["Ga", 0.8333, 1.0, 0.1607], ["Ga", 0.6667, 0.1667, 0.1607], ["Ga", 0.8333, 0.5, 0.1607], ["Ga", 0.0, 0.8333, 0.1607], ["Ga", 1.0, 0.3333, 0.1607], ["N", 0.0, 0.5, 0.1739], ["N", 0.1667, 0.8333, 0.1739], ["N", 0.0, 0.0, 0.1739], ["N", 0.1667, 0.3333, 0.1739], ["N", 0.3333, 0.6667, 0.1739], ["N", 0.3333, 0.1667, 0.1739], ["N", 0.5, 0.5, 0.1739], ["N", 0.6667, 0.8333, 0.1739], ["N", 0.5, 0.0, 0.1739], ["N", 0.6667, 0.3333, 0.1739], ["N", 0.8333, 0.6667, 0.1739], ["N", 0.8333, 0.1667, 0.1739], ["Ga", 0.0, 0.5, 0.2142], ["Ga", 0.1667, 0.8333, 0.2142], ["Ga", 0.0, 0.0, 0.2142], ["Ga", 0.1667, 0.3333, 0.2142], ["Ga", 0.3333, 0.6667, 0.2142], ["Ga", 0.3333, 0.1667, 0.2142], ["Ga", 0.5, 0.5, 0.2142], ["Ga", 0.6667, 0.8333, 0.2142], ["Ga", 0.5, 0.0, 0.2142], ["Ga", 0.6667, 0.3333, 0.2142], ["Ga", 0.8333, 0.6667, 0.2142], ["Ga", 0.8333, 0.1667, 0.2142], ["N", 0.1667, 0.6667, 0.2274], ["N", 0.3333, 1.0, 0.2274], ["N", 0.1667, 0.1667, 0.2274], ["N", 0.3333, 0.5, 0.2274], ["N", 0.5, 0.8333, 0.2274], ["N", 0.5, 0.3333, 0.2274], ["N", 0.6667, 0.6667, 0.2274], ["N", 0.8333, 1.0, 0.2274], ["N", 0.6667, 0.1667, 0.2274], ["N", 0.8333, 0.5, 0.2274], ["N", 0.0, 0.8333, 0.2274], ["N", 1.0, 0.3333, 0.2274], ["H", 0.3333, 1.0, 0.2485], ["H", 0.1667, 0.1667, 0.2485], ["H", 0.3333, 0.5, 0.2485], ["H", 0.5, 0.8333, 0.2485], ["H", 0.6667, 0.6667, 0.2485], ["H", 0.6667, 0.1667, 0.2485], ["H", 0.8333, 0.5, 0.2485], ["H", 0.0, 0.8333, 0.2485], ["H", 1.0, 0.3333, 0.2485], ["Si", 0.9159, 0.8321, 0.6452], ["O", 0.0332, 0.9595, 0.7936], ["Sn", 0.5084, 0.662, 0.8518], ["O", 0.2317, 0.405, 0.7137], ["O", 0.8166, 0.919, 0.6484], ["O", 0.4511, 0.8953, 0.7017], ["O", 0.583, 0.1207, 0.824], ["O", 0.642, 0.0455, 0.9181], ["O", 0.8731, 0.6224, 0.8081], ["O", 0.4876, 0.2714, 0.8405], ["O", 0.3553, 0.2105, 0.9627], ["O", 0.2931, 0.1443, 0.6152], ["Si", 0.3136, 0.9019, 0.8601], ["O", 0.6342, 0.3357, 0.9632], ["O", 0.4467, 0.3877, 0.7323], ["Si", 0.8706, 0.9331, 0.9415], ["Si", 0.2603, 0.0307, 0.7197], ["Si", 0.8657, 0.3388, 0.8794], ["O", 0.2145, 0.2637, 0.7605], ["Si", 0.8154, 0.6823, 0.8322], ["O", 0.5121, 0.4834, 0.6156], ["O", 0.7859, 0.7974, 0.8176], ["O", 0.1845, 0.7653, 0.874], ["O", 0.2352, 0.1973, 0.819], ["O", 0.7468, 0.1577, 0.7696], ["Si", 0.4896, 0.0214, 0.912], ["O", 0.3498, 0.678, 0.6162], ["Si", 0.6846, 0.9912, 0.7706], ["O", 0.6597, 0.9677, 0.8489], ["O", 0.8866, 0.075, 0.9272], ["O", 0.4194, 0.1264, 0.7074], ["O", 0.663, 0.346, 0.7276], ["Si", 0.5448, 0.2272, 0.8099], ["Si", 0.8865, 0.9461, 0.8009], ["O", 0.4442, 0.9956, 0.8801], ["O", 0.2919, 0.7817, 0.6598], ["Si", 0.1342, 0.4697, 0.7031], ["O", 0.8715, 0.739, 0.6728], ["O", 0.1856, 0.3206, 0.965], ["O", 0.4211, 0.1661, 0.789], ["Si", 0.6158, 0.4573, 0.7345], ["O", 0.6823, 0.5298, 0.7647], ["O", 0.7529, 0.0564, 0.6099], ["O", 0.6151, 0.6693, 0.6668], ["Si", 0.3018, 0.1691, 0.845], ["O", 0.3436, 0.6877, 0.9637], ["O", 0.6577, 0.7381, 0.881], ["Si", 0.2749, 0.3019, 0.7292], ["O", 0.2645, 0.008, 0.8479], ["O", 0.8911, 0.7539, 0.8617], ["O", 0.9935, 0.0597, 0.6108], ["Si", 0.3751, 0.3768, 0.8892], ["O", 0.3739, 0.8824, 0.9269], ["Si", 0.5504, 0.9626, 0.8258], ["O", 0.6838, 0.3684, 0.8041], ["O", 0.0063, 0.4915, 0.8767], ["Si", 0.2177, 0.994, 0.6339], ["O", 0.0196, 0.4552, 0.6178], ["Si", 0.7872, 0.4999, 0.7842], ["Sn", 0.2187, 0.1128, 0.7812], ["Si", 0.2731, 0.7392, 0.942], ["O", 0.4763, 0.0587, 0.9675], ["O", 0.1681, 0.861, 0.6146], ["O", 0.2779, 0.2305, 0.8728], ["O", 0.861, 0.7431, 0.6174], ["Si", 0.288, 0.7977, 0.6934], ["O", 0.8834, 0.9878, 0.8717], ["O", 0.8747, 0.8426, 0.9149], ["Si", 0.981, 0.6408, 0.9486], ["O", 0.2082, 0.1466, 0.7137], ["O", 0.6904, 0.3324, 0.6169], ["O", 0.796, 0.1867, 0.9629], ["O", 0.2365, 0.9968, 0.7519], ["Si", 0.6566, 0.8304, 0.6659], ["O", 0.8827, 0.4597, 0.7665], ["Si", 0.825, 0.8283, 0.8829], ["O", 0.8727, 0.2219, 0.8606], ["Sn", 0.3492, 0.3391, 0.6341], ["O", 0.7269, 0.857, 0.9599], ["O", 0.5923, 0.9098, 0.7442], ["O", 0.8514, 0.2916, 0.9114], ["O", 0.8068, 0.9508, 0.7735], ["O", 0.9414, 0.2092, 0.647], ["O", 0.8602, 0.3852, 0.6605], ["Si", 0.7106, 0.3549, 0.6496], ["O", 0.6887, 0.4813, 0.6602], ["Si", 0.6186, 0.3995, 0.8608], ["O", 0.4415, 0.9531, 0.6157], ["O", 0.5911, 0.2173, 0.6649], ["Si", 0.9914, 0.378, 0.6473], ["O", 0.2172, 0.6412, 0.7066], ["O", 0.3692, 0.5062, 0.8766], ["O", 0.7362, 0.3607, 0.8684], ["Si", 0.6097, 0.9697, 0.7132], ["O", 0.9802, 0.5068, 0.962], ["O", 0.7101, 0.1345, 0.7121], ["Si", 0.831, 0.0651, 0.8509], ["O", 0.9833, 0.6491, 0.9151], ["O", 0.396, 0.2952, 0.6696], ["Si", 0.0928, 0.6328, 0.8946], ["Si", 0.8792, 0.0715, 0.6289], ["O", 0.073, 0.9581, 0.6497], ["O", 0.5531, 0.8541, 0.6476], ["Si", 0.4979, 0.198, 0.9529], ["Si", 0.331, 0.3493, 0.9525], ["O", 0.4836, 0.162, 0.9204], ["O", 0.0046, 0.98, 0.9617], ["O", 0.8705, 0.6745, 0.9624], ["O", 0.4675, 0.4847, 0.9639], ["O", 0.205, 0.8785, 0.7041], ["Sn", 0.8068, 0.2985, 0.7384], ["O", 0.9876, 0.3906, 0.7188], ["O", 0.6678, 0.542, 0.8429], ["O", 0.1175, 0.4453, 0.6695], ["O", 0.8974, 0.0709, 0.8209], ["O", 0.1958, 0.3474, 0.6175], ["Si", 0.7137, 0.6097, 0.6789], ["Si", 0.438, 0.1729, 0.6756], ["O", 0.3295, 0.0371, 0.658], ["O", 0.6878, 0.9016, 0.6953], ["O", 0.1981, 0.6266, 0.9173], ["O", 0.5352, 0.4032, 0.8873], ["O", 0.6855, 0.5809, 0.7111], ["Si", 0.7971, 0.1522, 0.9308], ["Si", 0.4022, 0.8168, 0.6346], ["O", 0.3215, 0.3407, 0.9201], ["O", 0.3885, 0.8593, 0.8358], ["O", 0.151, 0.7701, 0.9586], ["O", 0.5778, 0.9151, 0.7966]]}, "structure_after_r2scan": {"lattice_angstrom": [[9.567, 5.524, 0.0], [-9.567, 5.524, 0.0], [0.0, 0.0, 48.494]], "sites_fractional": [["Ga", 0.0005, 0.492, 0.5823], ["Ga", 0.1683, 0.8337, 0.5779], ["Ga", 0.0011, 0.0047, 0.5758], ["Ga", 0.1672, 0.3315, 0.5802], ["Ga", 0.3327, 0.6642, 0.5794], ["Ga", 0.3305, 0.1619, 0.5765], ["Ga", 0.4989, 0.4989, 0.579], ["Ga", 0.668, 0.8374, 0.573], ["Ga", 0.4973, 0.9968, 0.5804], ["Ga", 0.6686, 0.3356, 0.5805], ["Ga", 0.8399, 0.6767, 0.5814], ["Ga", 0.8236, 0.1562, 0.577], ["N", 0.1632, 0.662, 0.5666], ["N", 0.3347, 0.999, 0.5644], ["N", 0.1696, 0.1699, 0.5639], ["N", 0.3328, 0.4996, 0.5654], ["N", 0.4995, 0.8331, 0.565], ["N", 0.5006, 0.3311, 0.5658], ["N", 0.6685, 0.6674, 0.5665], ["N", 0.8332, 0.9974, 0.5618], ["N", 0.6612, 0.1657, 0.5658], ["N", 0.8381, 0.5059, 0.5681], ["N", 0.0021, 0.8367, 0.5649], ["N", 0.9961, 0.3251, 0.5663], ["Ga", 0.1655, 0.6652, 0.5261], ["Ga", 0.3337, 0.9999, 0.5249], ["Ga", 0.1675, 0.1682, 0.5245], ["Ga", 0.333, 0.4998, 0.5255], ["Ga", 0.4986, 0.8335, 0.5248], ["Ga", 0.5005, 0.3328, 0.5255], ["Ga", 0.6673, 0.6655, 0.5253], ["Ga", 0.8341, 0.0005, 0.523], ["Ga", 0.6649, 0.1665, 0.5256], ["Ga", 0.8349, 0.5013, 0.5268], ["Ga", 0.0, 0.8333, 0.5251], ["Ga", 0.0001, 0.3327, 0.5259], ["N", 0.0, 0.5, 0.5118], ["N", 0.1667, 0.8333, 0.5118], ["N", 0.0, 0.0, 0.5118], ["N", 0.1667, 0.3333, 0.5118], ["N", 0.3333, 0.6667, 0.5118], ["N", 0.3333, 0.1667, 0.5118], ["N", 0.5, 0.5, 0.5118], ["N", 0.6667, 0.8333, 0.5118], ["N", 0.5, 0.0, 0.5118], ["N", 0.6667, 0.3333, 0.5118], ["N", 0.8333, 0.6667, 0.5118], ["N", 0.8333, 0.1667, 0.5118], ["Ga", 0.0, 0.5, 0.4715], ["Ga", 0.1667, 0.8333, 0.4715], ["Ga", 0.0, 0.0, 0.4715], ["Ga", 0.1667, 0.3333, 0.4715], ["Ga", 0.3333, 0.6667, 0.4715], ["Ga", 0.3333, 0.1667, 0.4715], ["Ga", 0.5, 0.5, 0.4715], ["Ga", 0.6667, 0.8333, 0.4715], ["Ga", 0.5, 0.0, 0.4715], ["Ga", 0.6667, 0.3333, 0.4715], ["Ga", 0.8333, 0.6667, 0.4715], ["Ga", 0.8333, 0.1667, 0.4715], ["N", 0.1667, 0.6667, 0.4583], ["N", 0.3333, 1.0, 0.4583], ["N", 0.1667, 0.1667, 0.4583], ["N", 0.3333, 0.5, 0.4583], ["N", 0.5, 0.8333, 0.4583], ["N", 0.5, 0.3333, 0.4583], ["N", 0.6667, 0.6667, 0.4583], ["N", 0.8333, 1.0, 0.4583], ["N", 0.6667, 0.1667, 0.4583], ["N", 0.8333, 0.5, 0.4583], ["N", 0.0, 0.8333, 0.4583], ["N", 1.0, 0.3333, 0.4583], ["Ga", 0.1667, 0.6667, 0.4179], ["Ga", 0.3333, 1.0, 0.4179], ["Ga", 0.1667, 0.1667, 0.4179], ["Ga", 0.3333, 0.5, 0.4179], ["Ga", 0.5, 0.8333, 0.4179], ["Ga", 0.5, 0.3333, 0.4179], ["Ga", 0.6667, 0.6667, 0.4179], ["Ga", 0.8333, 1.0, 0.4179], ["Ga", 0.6667, 0.1667, 0.4179], ["Ga", 0.8333, 0.5, 0.4179], ["Ga", 0.0, 0.8333, 0.4179], ["Ga", 1.0, 0.3333, 0.4179], ["N", 0.0, 0.5, 0.4047], ["N", 0.1667, 0.8333, 0.4047], ["N", 0.0, 0.0, 0.4047], ["N", 0.1667, 0.3333, 0.4047], ["N", 0.3333, 0.6667, 0.4047], ["N", 0.3333, 0.1667, 0.4047], ["N", 0.5, 0.5, 0.4047], ["N", 0.6667, 0.8333, 0.4047], ["N", 0.5, 0.0, 0.4047], ["N", 0.6667, 0.3333, 0.4047], ["N", 0.8333, 0.6667, 0.4047], ["N", 0.8333, 0.1667, 0.4047], ["Ga", 0.0, 0.5, 0.3644], ["Ga", 0.1667, 0.8333, 0.3644], ["Ga", 0.0, 0.0, 0.3644], ["Ga", 0.1667, 0.3333, 0.3644], ["Ga", 0.3333, 0.6667, 0.3644], ["Ga", 0.3333, 0.1667, 0.3644], ["Ga", 0.5, 0.5, 0.3644], ["Ga", 0.6667, 0.8333, 0.3644], ["Ga", 0.5, 0.0, 0.3644], ["Ga", 0.6667, 0.3333, 0.3644], ["Ga", 0.8333, 0.6667, 0.3644], ["Ga", 0.8333, 0.1667, 0.3644], ["N", 0.1667, 0.6667, 0.3512], ["N", 0.3333, 1.0, 0.3512], ["N", 0.1667, 0.1667, 0.3512], ["N", 0.3333, 0.5, 0.3512], ["N", 0.5, 0.8333, 0.3512], ["N", 0.5, 0.3333, 0.3512], ["N", 0.6667, 0.6667, 0.3512], ["N", 0.8333, 1.0, 0.3512], ["N", 0.6667, 0.1667, 0.3512], ["N", 0.8333, 0.5, 0.3512], ["N", 0.0, 0.8333, 0.3512], ["N", 1.0, 0.3333, 0.3512], ["H", 0.3333, 1.0, 0.3301], ["H", 0.1667, 0.1667, 0.3301], ["H", 0.3333, 0.5, 0.3301], ["H", 0.5, 0.8333, 0.3301], ["H", 0.6667, 0.6667, 0.3301], ["H", 0.6667, 0.1667, 0.3301], ["H", 0.8333, 0.5, 0.3301], ["H", 0.0, 0.8333, 0.3301], ["H", 1.0, 0.3333, 0.3301], ["Ga", 0.9976, 0.4979, 0.9992], ["Ga", 0.1642, 0.8277, 0.9997], ["Ga", 0.0019, 0.0006, 0.9989], ["Ga", 0.1676, 0.3352, 0.001], ["Ga", 0.3373, 0.6695, 0.0007], ["Ga", 0.3319, 0.1681, 0.0021], ["Ga", 0.5007, 0.502, 0.0005], ["Ga", 0.6767, 0.8387, 0.9962], ["Ga", 0.502, 0.0072, 0.0012], ["Ga", 0.6678, 0.3363, 0.0001], ["Ga", 0.8349, 0.6667, 0.9991], ["Ga", 0.8308, 0.1686, 0.9988], ["N", 0.1664, 0.6649, 0.0134], ["N", 0.3259, 0.9963, 0.0135], ["N", 0.1654, 0.1657, 0.0138], ["N", 0.3342, 0.5035, 0.0143], ["N", 0.5085, 0.84, 0.0117], ["N", 0.4991, 0.334, 0.0144], ["N", 0.6692, 0.6693, 0.012], ["N", 0.8366, 0.0045, 0.0125], ["N", 0.6683, 0.171, 0.0144], ["N", 0.8325, 0.5002, 0.0136], ["N", 0.0017, 0.8331, 0.0129], ["N", 0.9994, 0.3335, 0.0125], ["Ga", 0.1663, 0.6662, 0.0534], ["Ga", 0.3316, 0.9989, 0.0537], ["Ga", 0.1658, 0.1659, 0.0536], ["Ga", 0.3335, 0.5004, 0.0538], ["Ga", 0.5025, 0.8345, 0.0526], ["Ga", 0.5005, 0.3338, 0.0539], ["Ga", 0.6674, 0.6676, 0.0526], ["Ga", 0.8334, 0.0006, 0.0526], ["Ga", 0.6675, 0.1677, 0.0537], ["Ga", 0.833, 0.5, 0.0533], ["Ga", 0.0005, 0.8334, 0.053], ["Ga", 0.9994, 0.3332, 0.053], ["N", 0.0, 0.5, 0.0668], ["N", 0.1667, 0.8333, 0.0668], ["N", 0.0, 0.0, 0.0668], ["N", 0.1667, 0.3333, 0.0668], ["N", 0.3333, 0.6667, 0.0668], ["N", 0.3333, 0.1667, 0.0668], ["N", 0.5, 0.5, 0.0668], ["N", 0.6667, 0.8333, 0.0668], ["N", 0.5, 0.0, 0.0668], ["N", 0.6667, 0.3333, 0.0668], ["N", 0.8333, 0.6667, 0.0668], ["N", 0.8333, 0.1667, 0.0668], ["Ga", 0.0, 0.5, 0.1071], ["Ga", 0.1667, 0.8333, 0.1071], ["Ga", 0.0, 0.0, 0.1071], ["Ga", 0.1667, 0.3333, 0.1071], ["Ga", 0.3333, 0.6667, 0.1071], ["Ga", 0.3333, 0.1667, 0.1071], ["Ga", 0.5, 0.5, 0.1071], ["Ga", 0.6667, 0.8333, 0.1071], ["Ga", 0.5, 0.0, 0.1071], ["Ga", 0.6667, 0.3333, 0.1071], ["Ga", 0.8333, 0.6667, 0.1071], ["Ga", 0.8333, 0.1667, 0.1071], ["N", 0.1667, 0.6667, 0.1203], ["N", 0.3333, 1.0, 0.1203], ["N", 0.1667, 0.1667, 0.1203], ["N", 0.3333, 0.5, 0.1203], ["N", 0.5, 0.8333, 0.1203], ["N", 0.5, 0.3333, 0.1203], ["N", 0.6667, 0.6667, 0.1203], ["N", 0.8333, 1.0, 0.1203], ["N", 0.6667, 0.1667, 0.1203], ["N", 0.8333, 0.5, 0.1203], ["N", 0.0, 0.8333, 0.1203], ["N", 1.0, 0.3333, 0.1203], ["Ga", 0.1667, 0.6667, 0.1607], ["Ga", 0.3333, 1.0, 0.1607], ["Ga", 0.1667, 0.1667, 0.1607], ["Ga", 0.3333, 0.5, 0.1607], ["Ga", 0.5, 0.8333, 0.1607], ["Ga", 0.5, 0.3333, 0.1607], ["Ga", 0.6667, 0.6667, 0.1607], ["Ga", 0.8333, 1.0, 0.1607], ["Ga", 0.6667, 0.1667, 0.1607], ["Ga", 0.8333, 0.5, 0.1607], ["Ga", 0.0, 0.8333, 0.1607], ["Ga", 1.0, 0.3333, 0.1607], ["N", 0.0, 0.5, 0.1739], ["N", 0.1667, 0.8333, 0.1739], ["N", 0.0, 0.0, 0.1739], ["N", 0.1667, 0.3333, 0.1739], ["N", 0.3333, 0.6667, 0.1739], ["N", 0.3333, 0.1667, 0.1739], ["N", 0.5, 0.5, 0.1739], ["N", 0.6667, 0.8333, 0.1739], ["N", 0.5, 0.0, 0.1739], ["N", 0.6667, 0.3333, 0.1739], ["N", 0.8333, 0.6667, 0.1739], ["N", 0.8333, 0.1667, 0.1739], ["Ga", 0.0, 0.5, 0.2142], ["Ga", 0.1667, 0.8333, 0.2142], ["Ga", 0.0, 0.0, 0.2142], ["Ga", 0.1667, 0.3333, 0.2142], ["Ga", 0.3333, 0.6667, 0.2142], ["Ga", 0.3333, 0.1667, 0.2142], ["Ga", 0.5, 0.5, 0.2142], ["Ga", 0.6667, 0.8333, 0.2142], ["Ga", 0.5, 0.0, 0.2142], ["Ga", 0.6667, 0.3333, 0.2142], ["Ga", 0.8333, 0.6667, 0.2142], ["Ga", 0.8333, 0.1667, 0.2142], ["N", 0.1667, 0.6667, 0.2274], ["N", 0.3333, 1.0, 0.2274], ["N", 0.1667, 0.1667, 0.2274], ["N", 0.3333, 0.5, 0.2274], ["N", 0.5, 0.8333, 0.2274], ["N", 0.5, 0.3333, 0.2274], ["N", 0.6667, 0.6667, 0.2274], ["N", 0.8333, 1.0, 0.2274], ["N", 0.6667, 0.1667, 0.2274], ["N", 0.8333, 0.5, 0.2274], ["N", 0.0, 0.8333, 0.2274], ["N", 1.0, 0.3333, 0.2274], ["H", 0.3333, 1.0, 0.2485], ["H", 0.1667, 0.1667, 0.2485], ["H", 0.3333, 0.5, 0.2485], ["H", 0.5, 0.8333, 0.2485], ["H", 0.6667, 0.6667, 0.2485], ["H", 0.6667, 0.1667, 0.2485], ["H", 0.8333, 0.5, 0.2485], ["H", 0.0, 0.8333, 0.2485], ["H", 1.0, 0.3333, 0.2485], ["Si", 0.9146, 0.8289, 0.6452], ["O", 0.0383, 0.9549, 0.7947], ["Sn", 0.5285, 0.6607, 0.8529], ["O", 0.2325, 0.399, 0.7139], ["O", 0.8154, 0.9156, 0.6484], ["O", 0.4511, 0.888, 0.7028], ["O", 0.5848, 0.1132, 0.8245], ["O", 0.6397, 0.0408, 0.918], ["O", 0.8759, 0.6164, 0.8085], ["O", 0.4914, 0.2663, 0.841], ["O", 0.3568, 0.2127, 0.9618], ["O", 0.2923, 0.1421, 0.6154], ["Si", 0.316, 0.8955, 0.8601], ["O", 0.6361, 0.3345, 0.9629], ["O", 0.449, 0.3822, 0.7327], ["Si", 0.8717, 0.9314, 0.9418], ["Si", 0.2635, 0.0267, 0.7201], ["Si", 0.8691, 0.3342, 0.8796], ["O", 0.2162, 0.2579, 0.7609], ["Si", 0.8215, 0.6781, 0.8327], ["O", 0.5087, 0.4813, 0.6159], ["O", 0.7897, 0.7925, 0.8186], ["O", 0.1847, 0.7603, 0.8738], ["O", 0.2402, 0.1955, 0.8196], ["O", 0.754, 0.1518, 0.7697], ["Si", 0.4883, 0.0202, 0.9121], ["O", 0.3481, 0.6777, 0.6162], ["Si", 0.6902, 0.9849, 0.7709], ["O", 0.6627, 0.9583, 0.8492], ["O", 0.883, 0.0681, 0.926], ["O", 0.4215, 0.1234, 0.7074], ["O", 0.669, 0.346, 0.7277], ["Si", 0.548, 0.2211, 0.8106], ["Si", 0.8913, 0.9416, 0.8015], ["O", 0.4455, 0.9941, 0.88], ["O", 0.293, 0.7794, 0.6604], ["Si", 0.1351, 0.4642, 0.7034], ["O", 0.8713, 0.7367, 0.673], ["O", 0.1884, 0.3236, 0.9644], ["O", 0.4259, 0.1626, 0.7893], ["Si", 0.6183, 0.455, 0.735], ["O", 0.6832, 0.5231, 0.7656], ["O", 0.753, 0.0552, 0.6099], ["O", 0.6149, 0.6679, 0.6679], ["Si", 0.3051, 0.1622, 0.8453], ["O", 0.3452, 0.6905, 0.9637], ["O", 0.6669, 0.7331, 0.8829], ["Si", 0.2775, 0.298, 0.7297], ["O", 0.2685, 0.001, 0.8468], ["O", 0.8972, 0.7473, 0.8623], ["O", 0.9914, 0.0557, 0.6109], ["Si", 0.3798, 0.3717, 0.8885], ["O", 0.369, 0.882, 0.9265], ["Si", 0.5537, 0.9559, 0.8262], ["O", 0.6872, 0.3631, 0.805], ["O", 0.0101, 0.4864, 0.8768], ["Si", 0.217, 0.9918, 0.634], ["O", 0.017, 0.4508, 0.618], ["Si", 0.7887, 0.4935, 0.7848], ["Sn", 0.2233, 0.109, 0.7821], ["Si", 0.2723, 0.7391, 0.942], ["O", 0.4767, 0.058, 0.9671], ["O", 0.1709, 0.8591, 0.6147], ["O", 0.2831, 0.2208, 0.8738], ["O", 0.8598, 0.7403, 0.6175], ["Si", 0.2887, 0.7923, 0.694], ["O", 0.8893, 0.9812, 0.8713], ["O", 0.8823, 0.8407, 0.9155], ["Si", 0.9807, 0.6384, 0.9485], ["O", 0.2101, 0.1422, 0.7142], ["O", 0.691, 0.3378, 0.6172], ["O", 0.7962, 0.1796, 0.9628], ["O", 0.2413, 0.9951, 0.7524], ["Si", 0.6574, 0.8291, 0.6662], ["O", 0.8832, 0.4525, 0.7669], ["Si", 0.8364, 0.8257, 0.8836], ["O", 0.8736, 0.215, 0.861], ["Sn", 0.3466, 0.3369, 0.6345], ["O", 0.7282, 0.8535, 0.9599], ["O", 0.5984, 0.904, 0.7445], ["O", 0.8506, 0.2869, 0.9115], ["O", 0.8108, 0.9425, 0.774], ["O", 0.9396, 0.2057, 0.6474], ["O", 0.8592, 0.383, 0.6608], ["Si", 0.7098, 0.3542, 0.6499], ["O", 0.6865, 0.478, 0.6616], ["Si", 0.6222, 0.3941, 0.8609], ["O", 0.4437, 0.953, 0.6161], ["O", 0.5896, 0.2135, 0.6644], ["Si", 0.99, 0.3745, 0.6476], ["O", 0.2175, 0.6352, 0.707], ["O", 0.375, 0.4969, 0.8724], ["O", 0.7412, 0.3576, 0.8679], ["Si", 0.6102, 0.9644, 0.7138], ["O", 0.9791, 0.5043, 0.962], ["O", 0.7049, 0.1307, 0.7127], ["Si", 0.8346, 0.0596, 0.8512], ["O", 0.9825, 0.6438, 0.9148], ["O", 0.3936, 0.2911, 0.6699], ["Si", 0.0934, 0.6284, 0.8947], ["Si", 0.8782, 0.0687, 0.629], ["O", 0.0718, 0.9546, 0.6497], ["O", 0.5529, 0.8512, 0.6479], ["Si", 0.4983, 0.1977, 0.9527], ["Si", 0.3338, 0.352, 0.9521], ["O", 0.4848, 0.1622, 0.9201], ["O", 0.0063, 0.9847, 0.9618], ["O", 0.8711, 0.6736, 0.9622], ["O", 0.4706, 0.4861, 0.9636], ["O", 0.2071, 0.8743, 0.7047], ["Sn", 0.8086, 0.2927, 0.7389], ["O", 0.9883, 0.3849, 0.7192], ["O", 0.6697, 0.5397, 0.8434], ["O", 0.1164, 0.4402, 0.6699], ["O", 0.8995, 0.0663, 0.8211], ["O", 0.1932, 0.3443, 0.6177], ["Si", 0.7141, 0.6086, 0.6798], ["Si", 0.4374, 0.1698, 0.6755], ["O", 0.3274, 0.0332, 0.6584], ["O", 0.6924, 0.9041, 0.6952], ["O", 0.2001, 0.6245, 0.9174], ["O", 0.5405, 0.4007, 0.8874], ["O", 0.6871, 0.5808, 0.7122], ["Si", 0.7951, 0.1466, 0.9307], ["Si", 0.4023, 0.8155, 0.6349], ["O", 0.3263, 0.3521, 0.9193], ["O", 0.3931, 0.8501, 0.8366], ["O", 0.1494, 0.7674, 0.9582], ["O", 0.5826, 0.9104, 0.797]]}, "definitions": "The barrier for holes is the channel's valence edge less the insulator's, and that for electrons is the insulator's conduction edge less the channel's. By our own rule, the glass's valence edge passes over one filled level for every 20 anions, which in oxides usually puts it 0.2 to 0.7 eV under the highest, and with nitrogen can put it further. Its conduction edge passes over up to as many empty levels that are spread over fewer than ten atoms.", "notes_on_the_results": {"why_null": "Most of this design's stacks have no gap, so charge can cross their interfaces and pin the line-up. The mean barriers are left null, as are those of each stack with no gap."}, "run_times": ["r²SCAN and HSE06 on the channel's crystal (4 atoms): 11 s on 16 vCPUs (Intel Xeon).", "melt, quench and vibrations of the glass with PET-MAD, 6 runs (117 atoms): 1,488 to 1,783 s each on 4 vCPUs (Intel Xeon).", "r²SCAN relaxation of the glass in the DFT code, 6 runs (117 atoms): 205 to 580 s each on 16 vCPUs (AMD EPYC, Intel Xeon).", "levels of the glass in the DFT code, once with HSE06 and twice with dielectric-dependent PBE0, 6 runs (117 atoms): 222 to 464 s each on 16 vCPUs (AMD EPYC).", "melt and quench of the insulator on the channel with PET-MAD, 10 runs (297 atoms): 711 to 2,022 s each on 16 vCPUs (AMD EPYC, Intel Xeon).", "r²SCAN relaxation of the stack in the DFT code, 10 runs (387 atoms): 517 to 1,446 s each on 16 vCPUs (AMD EPYC, Intel Xeon)."]}